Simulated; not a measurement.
{"formula": "CdZnSeS", "space_group": "P3m1", "property": "lattice thermal conductivity", "of": {"temperature_K": 600}, "method": {"name": "the phonons' Boltzmann equation with three-phonon, four-phonon and isotope scattering, and wave-like tunnelling between branches, on forces from r²SCAN", "program": "The DFT code, phono3py 4.13 and FourPhonon 1.3, with our own scripts for the force constants", "known_error": "In our tests near 300 K, some in PBEsol, crystals that were too anharmonic for this method or had imaginary modes came out at 0.3 to 4 times the measured value."}, "notes": ["Cd and Zn are ordered here on sites with like surroundings, over which a real sample may mix them at random. The conductivity is the ordered model's. Scattering by disorder is left out, so the disordered alloy's may be several times lower, above all where it mixes unlike masses.", "Wavevectors q are in the reciprocal axes of the conventional cell.", "The remaining notes are on the crystal's structure and ground state.", "The gap in r²SCAN is typically 20 to 30% too narrow, by our tests."], "caution": "Some of these results are doubtful; see the notes after them.", "structure": {"cell": {"a": 4.041, "c": 6.775}, "sites": [["Cd", "1a", 0, 0, 0], ["Zn", "1b", "1/3", "2/3", 0.4721], ["Se", "1b", "1/3", "2/3", 0.833], ["S", "1a", 0, 0, 0.3733]], "relaxed_in": "r²SCAN", "starting_structure": "a calculated one from the Materials Project"}, "values": {"conductivity_W_per_m_K": null}, "ground_state": {"method": "r²SCAN", "program": "dft", "energy_above_hull_meV_per_atom": 87, "magnetic_order": "none"}, "notes_on_the_results": {"notes": ["The conductivity isn't settled, since in displacements as large as thermal motion's at 600 K the cubic forces are 32.0% of the harmonic ones, and we trust force constants of the lattice at rest only up to 30%. Its phonons' widths are on average 7.7% of their frequencies. The fitted force constants give no imaginary phonon.", "The solution itself came to 2.53 W/(m K), as a mean over directions. That and the figures below may be far off, and count as no values. In our tests, crystals that were too anharmonic mostly came out at 0.4 to 0.9 times their measured conductivities, but CuI at 4 times. The force constants were fitted to the forces in 150 randomly displaced supercells, with Born charges found by perturbation theory with r²SCAN.", "By direction, the solution came to 2.41 W/(m K) in the plane of a and b, and 2.77 along c.", "The heat capacity is 1.70 MJ/(m³ K). In displacements as large as classical thermal motion's, the cubic forces are 32% of the harmonic ones. The strongest bonds set that figure, which says little of a loosely held atom. Over all the modes, most of which carry little heat, the phonons' widths are on average 7.7% of their frequencies. Four-phonon collisions make 34% of the scattering of those that carry the heat.", "Half of the heat is carried by phonons below 28 cm⁻¹, and nine tenths below 86, in a spectrum that reaches 304 and whose widest gap runs from 161 to 182. Half is carried by free paths of over 60 nm, in modes that hold 0.48% of the heat capacity. Half is carried by phonons that are faster than 1.9 km/s, and half by those that live longer than 30 ps. These medians follow whichever modes still carry the heat, so more scattering can raise them.", "By frequency, in steps of 20 cm⁻¹ from zero, the shares of the heat are 31, 34, 16, 7, 5 and 3%, with 3% above 120. By branch, counted from the lowest at each wavevector, the first 6 carry 20, 38, 25, 4, 12 and 1%, and the other 6 together 1%.", "These are the 8 modes with the largest shares of the heat on this mesh of 3,971 wavevectors, each with its number of equivalent wavevectors, its frequency, speed and lifetime, and their joint share: branch 3 at q = (1/19, 0, 0), ×6, 20 cm⁻¹, 3.8 km/s, 73 ps, 5.3%; branch 2 at q = (1/19, 0, 0), ×6, 10 cm⁻¹, 2.0 km/s, 260 ps, 5.1%; branch 2 at q = (1/19, 0, 1/11), ×6, 16 cm⁻¹, 2.4 km/s, 140 ps, 3.5%; branch 3 at q = (0, 0, 1/11), ×2, 22 cm⁻¹, 4.9 km/s, 83 ps, 3.3%; branch 3 at q = (0, 1/19, 1/11), ×6, 28 cm⁻¹, 4.1 km/s, 44 ps, 3.1%; branch 3 at q = (1/19, 0, 1/11), ×6, 28 cm⁻¹, 4.0 km/s, 44 ps, 3.0%; branch 2 at q = (0, 0, 1/11), ×2, 8 cm⁻¹, 1.8 km/s, 400 ps, 2.2%; branch 1 at q = (0, 0, 1/11), ×2, 8 cm⁻¹, 1.8 km/s, 400 ps, 2.2%. The modes nearest Γ also stand for the longer waves that the mesh misses, so their shares, and those of the lowest frequencies, depend on the mesh. The four-phonon rates are sampled at random, so the lifetime and share of a mode that is scattered mostly that way can be far off.", "It would be 57% higher without four-phonon scattering, 1% higher with one isotope of each element, and 1% lower by relaxation times, which treat every collision as resisting the flow. Tunnelling between modes gives 4% of it, or 0.11 W/(m K), which is left out of the shares of the heat above. Our own correction for the longest sound waves, which phono3py's mesh samples poorly, gives 13% of the conductivity. In grains of 100 nm, whose walls scatter every phonon, it is 1.53 W/(m K), or 60% as much. That includes 0.11 W/(m K) of tunnelling, which was calculated again with the walls' scattering added to the modes' widths. Of the heat in those grains, tunnelling aside, half is carried below 42 cm⁻¹ and nine tenths below 101, and the lowest three branches carry 71%. With tunnelling, the conductivity within such a grain is 1.58 W/(m K) along a, 1.58 along b and 1.45 along c. Tunnelling isn't calculated again for the mean values without four-phonon scattering and with one isotope of each element, but is held at 0.11 W/(m K).", "By the fitted force constants, the lowest optical mode at Γ is 47 cm⁻¹, moving the atoms mostly perpendicular to c, with 49% of its kinetic energy on Zn, 24% on Cd, 17% on S and 10% on Se; and the lowest mode of the waves that double the cell, at M, is 30 cm⁻¹, moving the atoms mostly perpendicular to c, with 66% of its kinetic energy on Cd and 33% on Se. Under 40 cm⁻¹ the fit can be off by tens of cm⁻¹, and can hide a weak instability. A mode can be low because its atoms are heavy, so these shares needn't show which atom is held most loosely.", "At 600 K its phonons are strongly damped. Heat then also shifts their frequencies, which is left out, and can change the value by a third or more.", "A separate calculation of its harmonic spectrum, by frozen waves, found no imaginary mode at its own wavevectors."]}, "run_times": {"this_property": ["Drawing of randomly displaced supercells: 1 s on 4 vCPUs (Intel Xeon).", "r²SCAN single point, 18 runs: from 10 s (32 atoms, 12 k-points) to 25 s (32 atoms, 36 k-points) on 16 vCPUs (AMD EPYC), summing to 4.0 min.", "r²SCAN single point, 136 runs: from 7 s (16 atoms, 2×2×2 k-mesh) to 35 s (28 atoms, 12 k-points) on 4 vCPUs (AMD EPYC), summing to 46 min.", "r²SCAN DFPT permittivity and Born charges with their ground state (4 atoms, 288 k-points, 1,125-point k-mesh for the density and further k-points of its own for the field's response): 1.7 min on 4 vCPUs (AMD EPYC).", "phono3py and FourPhonon, phonon Boltzmann transport with three-phonon scattering and randomly sampled four-phonon processes, after a fit of force constants to given forces (4 atoms, 3,971 three-phonon q-points): 4.9 min on 16 vCPUs (AMD EPYC).", "Together these used 5.5 vCPU-hours."]}}